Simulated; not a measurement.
{"material": "amorphous SiO₂/largely crystalline HfO₂ with an oxide layer of 75% Ce and 25% Sr", "family": "dipole layers between amorphous silica and largely crystalline hafnia", "design": {"dopant": "Sr", "codopant": "Ce", "share": 75}, "added_cations_1e14_per_cm2": {"Ce": 5.44, "Sr": 1.81}, "method": "Learned potentials made this structure. NEP89 quenched the two films, and PET-MAD relaxed them, and then, with every mass set to 25 u, melted the middle of the stack at 5000 K, held it at 3200 K for 4.5 ps, cooled it to 1400 K in 9 ps and then to 100 K, and relaxed it. r²SCAN at 500 eV (PAW, Γ point, dipole correction) then relaxed it for up to 12 steps, towards 0.12 eV/Å. Atoms tagged 0 stayed where the potentials put them, and those tagged 2 moved as one body. The undoped stacks' and crystalline oxides' values were calculated beforehand in the DFT code, with the same PAW files. A threshold shift is the vacuum step of a blank, which is the same stack with a layer of HfO₂, less this stack's.", "check_against_measurements": "This method missed its check: for six elements, differences between mean shifts were 0.32 V off, where 0.25 was allowed and predicting no change gives 0.44. That supports a large change's direction, and not its size. The other quantities are unchecked. No measured shift was compared for Ce. Measured with Sr alone, in other stacks: the most negative of five caps of unknown dose (Kirsch et al., Applied Physics Letters, 2008), whose shifts were 0.25 to 0.6 V in size (Sivasubramani et al., VLSI Symposium 2007).", "limits": "There is no silicon channel, gate metal or fixed charge, and the layer was put at the interface by hand. The potentials have no explicit long-range electrostatics. PET-MAD's energies favour large dipoles more than r²SCAN's do, so it probably exaggerates differences between layers. The slab's free faces can set its gap. The melt's height is fixed by an assumed volume for each oxide, which the added thickness mostly repeats.", "note": "This is one small glass. Its step scatters from glass to glass by 0.6 to 1.2 V, depending on the layer, so only the mean of many is a prediction. A state's shares are as the DFT code divides it among the atoms, and another division would give other shares.", "zero_of_the_shifts": "The blank only adds HfO₂ to HfO₂, which should shift nothing, yet its vacuum step lies 0.26 ± 0.05 V from that of the stack with no layer, for an unknown cause. So the zero of these shifts is unsure by about that much, and those from the blank were mostly more negative than the measured ones.", "threshold_shift_of_all_cells_V": {"mean": -0.599, "standard_error": 0.063, "cells": 122, "mean_from_the_stack_with_no_layer": -0.347}, "r2SCAN": {"vacuum_step_hafnia_less_silica_eV": -0.96, "slab_gap_eV": 1.402, "highest_filled_state_shares": {"O": 0.94, "Si": 0.0, "Hf": 0.05, "Ce": 0.01, "Sr": 0.0}, "lowest_empty_state_shares": {"O": 0.04, "Si": 0.0, "Hf": 0.0, "Ce": 0.96, "Sr": 0.0}, "threshold_shift_V": -0.335, "largest_force_left_eV_per_angstrom": 0.093, "dopants": {"Ce": {"effective_coordination_number": 4.84, "oxygen_bond_angstrom": 2.21, "share_of_its_oxygens_on_Si": 0.5, "share_of_its_oxygens_on_Hf": 0.5}, "Sr": {"effective_coordination_number": 5.85, "oxygen_bond_angstrom": 2.578, "share_of_its_oxygens_on_Si": 0.75, "share_of_its_oxygens_on_Hf": 0.25}}, "Si_O_Si_bridges": 39, "oxygens_on_one_Si": 18, "O_O_bonds": 0}, "structure_from_the_learned_potentials": {"cell_angstrom": [10.5, 10.5, 29.0], "elements": "O O Si O O O O Si O O O Si O O O Si O Si Si O O O O O O O Si O Si Si O O O Si O O Si O Si O Si O O O O Si O O Si O Si O O O O Si O O Si O O Si Si O O Si Si O Si Si O O O O Hf O O O O O O O O O Hf Hf O Hf Hf O O Hf O Hf O O O Hf O Hf Hf O O O O O O Hf Hf O O O Hf Hf O O Hf O Hf O O Hf O O O Hf O O O O Hf Hf O Hf O O O Hf O O O O Hf Hf Ce O O Ce O Ce O O Sr O O Ce Sr O Ce O O O O Ce O O", "tags": "1000100110000110010010110010011010101111100110011111001110000100111100112212111222122212111221121121212122212211121212112222122111122211211121211111111111111111111111", "positions_angstrom": [[8.234, 7.387, 10.159], [10.329, 9.98, 5.402], [3.38, 1.358, 6.105], [6.757, 5.049, 8.299], [0.601, 9.275, 9.961], [6.169, 8.656, 5.601], [4.841, 9.188, 7.784], [3.492, 7.994, 11.544], [5.82, 9.99, 16.68], [3.032, 5.545, 5.176], [8.821, 7.913, 5.478], [7.364, 7.682, 6.145], [7.902, 3.769, 6.33], [8.76, 9.726, 8.998], [2.899, 2.475, 10.321], [0.332, 0.782, 6.22], [10.494, 8.426, 7.51], [3.964, 2.121, 9.18], [10.331, 9.633, 8.599], [9.469, 2.91, 8.326], [8.969, 4.81, 10.112], [4.723, 3.605, 8.926], [6.482, 5.429, 10.691], [4.822, 0.771, 9.606], [10.488, 4.592, 6.622], [1.016, 7.548, 5.211], [10.048, 3.734, 9.618], [3.54, 8.05, 5.839], [9.413, 3.357, 6.765], [6.941, 5.576, 16.34], [10.302, 2.425, 13.421], [0.295, 0.471, 7.824], [0.079, 2.808, 10.832], [10.304, 8.426, 5.88], [3.262, 6.43, 11.182], [1.853, 0.997, 5.784], [0.657, 9.323, 11.584], [8.65, 6.125, 12.315], [5.382, 1.015, 16.365], [7.035, 3.175, 13.175], [10.247, 1.677, 11.988], [9.912, 2.078, 5.898], [6.963, 6.157, 5.841], [6.753, 2.936, 10.385], [0.865, 4.601, 9.115], [3.625, 4.202, 5.943], [1.872, 6.428, 7.342], [2.033, 8.646, 12.065], [7.695, 8.522, 9.162], [3.797, 8.869, 10.168], [6.133, 4.231, 9.577], [0.831, 0.419, 11.97], [3.558, 1.579, 7.712], [3.666, 2.724, 5.253], [5.821, 1.054, 12.134], [4.914, 9.672, 9.337], [4.521, 8.528, 12.668], [4.324, 0.111, 5.638], [2.386, 6.914, 5.858], [5.187, 4.408, 6.31], [7.48, 7.823, 7.744], [9.058, 7.422, 13.229], [4.714, 9.126, 6.182], [2.556, 3.998, 7.166], [9.861, 8.619, 12.314], [8.042, 5.924, 10.836], [6.191, 2.618, 11.909], [4.823, 3.502, 12.061], [6.7, 4.818, 6.687], [1.29, 4.928, 7.578], [9.95, 6.886, 14.443], [6.403, 9.209, 9.874], [6.41, 5.646, 23.759], [1.16, 8.4, 21.998], [2.842, 2.982, 18.007], [1.152, 5.673, 21.807], [4.944, 7.43, 18.054], [2.837, 1.794, 19.704], [3.033, 3.444, 16.003], [4.664, 8.402, 21.987], [4.663, 0.427, 21.802], [6.411, 0.396, 23.754], [2.576, 2.76, 13.391], [2.908, 5.648, 23.753], [9.913, 9.52, 22.296], [8.159, 1.683, 23.392], [6.721, 5.094, 17.883], [8.159, 6.932, 23.389], [1.189, 0.421, 19.726], [6.313, 1.716, 19.868], [2.883, 6.468, 19.599], [4.66, 1.685, 23.385], [4.659, 3.151, 21.996], [4.601, 0.548, 19.769], [6.41, 4.47, 20.211], [9.91, 8.085, 23.824], [1.252, 9.894, 18.02], [8.47, 1.117, 19.807], [6.408, 8.088, 23.811], [4.952, 5.998, 19.507], [4.66, 6.937, 23.38], [9.302, 1.628, 16.599], [6.408, 2.837, 23.82], [7.664, 8.18, 13.582], [1.156, 3.148, 21.996], [9.907, 5.643, 23.759], [8.166, 8.397, 21.998], [0.05, 0.048, 16.548], [9.905, 4.267, 22.289], [9.907, 2.835, 23.816], [6.032, 9.629, 20.04], [9.93, 4.483, 20.239], [8.248, 5.523, 19.587], [2.907, 4.268, 22.289], [1.292, 1.92, 17.175], [2.914, 8.087, 23.81], [9.798, 6.861, 16.426], [9.914, 0.395, 23.768], [1.374, 2.519, 15.031], [9.622, 7.027, 19.692], [2.908, 2.836, 23.816], [2.913, 9.52, 22.285], [8.166, 0.421, 21.811], [4.661, 5.672, 21.803], [9.919, 10.05, 20.274], [1.158, 1.684, 23.388], [2.915, 0.396, 23.753], [1.126, 0.507, 14.972], [4.559, 1.492, 17.804], [8.22, 3.004, 18.715], [10.11, 3.285, 17.786], [6.41, 4.268, 22.29], [8.157, 3.144, 21.996], [1.157, 6.934, 23.388], [10.331, 1.866, 19.353], [6.423, 2.335, 16.46], [8.158, 5.671, 21.807], [0.784, 5.95, 19.478], [6.792, 7.004, 19.737], [3.005, 9.711, 20.086], [1.156, 0.425, 21.807], [1.01, 6.869, 17.567], [6.417, 9.52, 22.285], [6.213, 3.128, 18.445], [2.837, 4.316, 11.684], [8.107, 10.428, 18.348], [7.621, 7.063, 16.514], [6.996, 8.673, 18.275], [8.844, 0.989, 11.619], [7.461, 10.143, 12.552], [10.494, 3.75, 15.762], [3.462, 5.189, 13.555], [5.26, 7.949, 14.919], [4.561, 1.241, 15.005], [1.382, 4.202, 18.535], [4.564, 3.778, 14.496], [3.359, 0.38, 13.009], [8.002, 4.658, 15.565], [8.414, 2.668, 14.836], [7.913, 0.573, 14.263], [9.635, 8.798, 16.535], [5.544, 5.583, 15.535], [9.46, 5.28, 17.829], [2.816, 8.164, 17.83], [3.149, 8.475, 15.98], [4.385, 4.192, 18.626]]}, "structure_after_r2SCAN": {"cell_angstrom": [10.5, 10.5, 29.0], "elements": "O O Si O O O O Si O O O Si O O O Si O Si Si O O O O O O O Si O Si Si O O O Si O O Si O Si O Si O O O O Si O O Si O Si O O O O Si O O Si O O Si Si O O Si Si O Si Si O O O O Hf O O O O O O O O O Hf Hf O Hf Hf O O Hf O Hf O O O Hf O Hf Hf O O O O O O Hf Hf O O O Hf Hf O O Hf O Hf O O Hf O O O Hf O O O O Hf Hf O Hf O O O Hf O O O O Hf Hf Ce O O Ce O Ce O O Sr O O Ce Sr O Ce O O O O Ce O O", "tags": "1000100110000110010010110010011010101111100110011111001110000100111100112212111222122212111221121121212122212211121212112222122111122211211121211111111111111111111111", "positions_angstrom": [[8.197, 7.397, 10.165], [10.329, 9.98, 5.402], [3.38, 1.358, 6.105], [6.757, 5.049, 8.299], [0.64, 9.243, 9.922], [6.169, 8.656, 5.601], [4.841, 9.188, 7.784], [3.487, 7.986, 11.485], [5.875, 10.006, 16.54], [3.032, 5.545, 5.176], [8.821, 7.913, 5.478], [7.364, 7.682, 6.145], [7.902, 3.769, 6.33], [8.765, 9.726, 9.02], [2.819, 2.492, 10.227], [0.332, 0.782, 6.22], [10.494, 8.426, 7.51], [3.952, 2.132, 9.166], [10.331, 9.633, 8.599], [9.469, 2.91, 8.326], [8.966, 4.83, 10.07], [4.723, 3.605, 8.926], [6.474, 5.417, 10.694], [4.836, 0.802, 9.59], [10.488, 4.592, 6.622], [1.016, 7.548, 5.211], [10.046, 3.745, 9.602], [3.54, 8.05, 5.839], [9.413, 3.357, 6.765], [7.025, 5.57, 16.196], [10.33, 2.403, 13.372], [0.295, 0.471, 7.824], [0.084, 2.832, 10.817], [10.304, 8.426, 5.88], [3.232, 6.45, 11.053], [1.853, 0.997, 5.784], [0.671, 9.313, 11.537], [8.671, 6.101, 12.278], [5.462, 1.042, 16.245], [6.944, 3.174, 13.129], [10.246, 1.668, 11.934], [9.912, 2.078, 5.898], [6.963, 6.157, 5.841], [6.781, 2.922, 10.34], [0.866, 4.614, 9.115], [3.625, 4.202, 5.943], [1.872, 6.428, 7.342], [2.035, 8.634, 12.051], [7.686, 8.531, 9.155], [3.778, 8.92, 10.149], [6.13, 4.226, 9.572], [0.82, 0.408, 11.907], [3.558, 1.579, 7.712], [3.666, 2.724, 5.253], [5.812, 1.018, 12.086], [4.905, 9.704, 9.325], [4.538, 8.477, 12.606], [4.324, 0.111, 5.638], [2.386, 6.914, 5.858], [5.187, 4.408, 6.31], [7.48, 7.823, 7.744], [9.092, 7.416, 13.158], [4.714, 9.126, 6.182], [2.556, 3.998, 7.166], [9.861, 8.615, 12.231], [8.03, 5.92, 10.813], [6.165, 2.581, 11.838], [4.79, 3.46, 11.913], [6.7, 4.818, 6.687], [1.29, 4.928, 7.578], [10.059, 6.883, 14.31], [6.394, 9.229, 9.852], [6.494, 5.647, 23.589], [1.244, 8.401, 21.828], [2.927, 3.006, 17.881], [1.235, 5.674, 21.637], [5.025, 7.419, 17.84], [2.92, 1.803, 19.556], [3.102, 3.483, 15.884], [4.747, 8.403, 21.817], [4.746, 0.428, 21.632], [6.494, 0.397, 23.584], [2.609, 2.755, 13.312], [2.991, 5.649, 23.583], [9.996, 9.521, 22.126], [8.242, 1.684, 23.221], [6.796, 5.098, 17.735], [8.242, 6.933, 23.219], [1.274, 0.424, 19.569], [6.395, 1.72, 19.74], [2.978, 6.509, 19.431], [4.744, 1.686, 23.215], [4.742, 3.152, 21.826], [4.678, 0.556, 19.619], [6.504, 4.472, 20.043], [9.993, 8.086, 23.653], [1.351, 9.903, 17.855], [8.565, 1.113, 19.643], [6.491, 8.089, 23.64], [5.029, 6.015, 19.337], [4.743, 6.938, 23.21], [9.437, 1.65, 16.391], [6.491, 2.838, 23.65], [7.703, 8.167, 13.529], [1.239, 3.149, 21.826], [9.99, 5.644, 23.589], [8.249, 8.398, 21.828], [0.141, 0.036, 16.4], [9.989, 4.268, 22.119], [9.99, 2.836, 23.646], [6.102, 9.627, 19.839], [10.008, 4.494, 20.061], [8.331, 5.567, 19.442], [2.99, 4.269, 22.119], [1.382, 1.936, 17.037], [2.997, 8.088, 23.64], [9.898, 6.835, 16.291], [9.997, 0.396, 23.598], [1.415, 2.556, 14.955], [9.71, 7.058, 19.515], [2.991, 2.838, 23.646], [2.996, 9.521, 22.115], [8.249, 0.422, 21.641], [4.744, 5.673, 21.633], [10.002, 10.051, 20.096], [1.242, 1.685, 23.218], [2.998, 0.397, 23.582], [1.237, 0.508, 14.838], [4.642, 1.52, 17.665], [8.304, 2.977, 18.524], [10.197, 3.318, 17.667], [6.493, 4.27, 22.12], [8.24, 3.145, 21.826], [1.24, 6.935, 23.217], [10.423, 1.87, 19.196], [6.517, 2.341, 16.317], [8.241, 5.672, 21.637], [0.88, 5.972, 19.344], [6.853, 7.026, 19.58], [3.089, 9.719, 19.918], [1.239, 0.426, 21.637], [1.103, 6.869, 17.42], [6.5, 9.521, 22.115], [6.306, 3.136, 18.332], [2.799, 4.314, 11.596], [8.199, 10.459, 18.162], [7.701, 7.06, 16.366], [7.07, 8.678, 18.102], [8.824, 1.023, 11.581], [7.443, 10.111, 12.458], [10.595, 3.844, 15.663], [3.485, 5.186, 13.409], [5.339, 7.908, 14.817], [4.615, 1.288, 14.907], [1.472, 4.225, 18.406], [4.619, 3.758, 14.35], [3.259, 0.246, 13.168], [8.085, 4.662, 15.416], [8.431, 2.651, 14.727], [7.847, 0.545, 14.169], [9.75, 8.78, 16.362], [5.628, 5.55, 15.383], [9.522, 5.294, 17.691], [2.905, 8.177, 17.646], [3.214, 8.532, 15.779], [4.46, 4.203, 18.499]]}, "run_times": ["melt and quench of 2 cells with the learned potential PET-MAD, 64 runs (166 atoms): 2,033 to 5,588 s each on 4 vCPUs (AMD EPYC, Intel Xeon).", "r²SCAN relaxation, 128 runs (166 atoms): 487 to 14,001 s each on 16 vCPUs (AMD EPYC, Intel Xeon).", "HSE06 single point, 4 runs (166 atoms): 531 to 1,068 s each on 16 vCPUs (AMD EPYC, Intel Xeon)."]}